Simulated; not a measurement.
{"formula": "LiBeSb", "space_group": "P6_3mc", "property": "Seebeck coefficient against doping and temperature", "of": {"carriers": "holes"}, "method": {"name": "Boltzmann equation at a constant relaxation time, on r²SCAN's bands with spin–orbit coupling", "program": "The DFT code and BoltzTraP2 26.3.1", "known_error": "In our tests on 18 doped crystals with gaps under 1 eV in r²SCAN, it missed 76 measured coefficients by 24 μV/K in the median, and nine in ten by under 100."}, "notes": ["BoltzTraP2 interpolated the bands from 267 k-points that symmetry leaves distinct, and misses further points near the edges by about 1 meV.", "Each mass is that of one parabolic band with as many holes and the same conductivity or Seebeck coefficient. Those are of the holes alone, and count the undoped crystal's own among them.", "The values without an axis are for grains of all orientations side by side.", "While one sign of carrier conducts, the coefficient depends on how the relaxation time changes with energy, and not on its length. The second set of values has scattering in proportion to the density of states, which in doped crystals missed measurements by more, nearly always falling short, and sometimes had the wrong sign.", "Doping only moves the Fermi level in the static crystal's bands, which is crude at 10²¹ per cm³. Phonon drag and polarons are left out, and whether the crystal can be so doped or so heated isn't calculated.", "The remaining notes are on the crystal's structure and ground state.", "A real form can lie above another if it is made at high pressure or temperature. DFT can also misrank two forms, as r²SCAN puts rutile above anatase, and hcp Co above bcc.", "With spin–orbit coupling a gap in r²SCAN is usually too narrow, so it needn't be nearer the real one than the gap without."], "caution": "Some of these results are doubtful; see the notes after them.", "values": {"net_doping_per_cm3": [1e+18, 1e+19, 1e+20, 1e+21], "seebeck_coefficient_microvolt_per_K": {"300 K": [345, 175, 71, null], "600 K": [472, 282, 127, null], "900 K": [473, 345, 170, null]}, "seebeck_coefficient_with_scattering_by_density_of_states_microvolt_per_K": {"300 K": [264, 96, 40, null], "600 K": [379, 194, 75, null], "900 K": [440, 261, 108, null]}, "seebeck_coefficient_by_axis_microvolt_per_K": {"a": {"300 K": [373, 203, 78, null], "600 K": [499, 307, 136, null], "900 K": [447, 362, 180, null]}, "c": {"300 K": [329, 155, 62, null], "600 K": [448, 259, 114, null], "900 K": [503, 326, 158, null]}}, "conductivity_over_relaxation_time_1e18_per_ohm_m_s": {"300 K": [0.1, 0.93, 7.7, null], "600 K": [0.085, 0.83, 7.5, null], "900 K": [0.086, 0.77, 7.2, null]}, "conductivity_over_relaxation_time_by_axis_1e18_per_ohm_m_s": {"a": {"300 K": [0.057, 0.57, 6.4, null], "600 K": [0.06, 0.6, 6.3, null], "900 K": [0.069, 0.61, 6.2, null]}, "c": {"300 K": [0.19, 1.7, 10, null], "600 K": [0.14, 1.3, 9.9, null], "900 K": [0.12, 1.1, 9.3, null]}}, "undoped_seebeck_coefficient_microvolt_per_K": {"600 K": -19, "900 K": -53}, "undoped_seebeck_coefficient_with_scattering_by_density_of_states_microvolt_per_K": {"600 K": 637, "900 K": 428}, "undoped_seebeck_coefficient_by_axis_microvolt_per_K": {"a": {"600 K": -343, "900 K": -251}, "c": {"600 K": 662, "900 K": 428}}, "undoped_conductivity_over_relaxation_time_1e18_per_ohm_m_s": {"600 K": 0.00086, "900 K": 0.035}, "undoped_conductivity_over_relaxation_time_by_axis_1e18_per_ohm_m_s": {"a": {"600 K": 0.00087, "900 K": 0.037}, "c": {"600 K": 0.00083, "900 K": 0.03}}, "undoped_carriers_of_each_sign_per_cm3": {"600 K": 5300000000000000.0, "900 K": 2.3e+17}, "fermi_level_below_the_valence_band_top_eV": {"300 K": [-0.04, 0.04, 0.18, null], "600 K": [-0.14, -0.02, 0.16, null], "900 K": [-0.27, -0.09, 0.13, null]}, "conductivity_mass_in_electron_masses": {"300 K": [0.27, 0.3, 0.37, null], "600 K": [0.33, 0.34, 0.38, null], "900 K": [0.36, 0.37, 0.39, null]}, "seebeck_mass_in_electron_masses": {"300 K": [0.31, 0.36, 0.52, null], "600 K": [0.42, 0.44, 0.52, null], "900 K": [0.48, 0.49, 0.53, null]}, "highest_power_factor_over_relaxation_time_1e10_W_per_m_K2_s": {"300 K": 3.9, "600 K": 12, "900 K": 22}, "doping_at_that_power_factor_per_cm3": {"300 K": 7e+19, "600 K": 1e+20, "900 K": 2e+20}, "seebeck_coefficient_at_that_power_factor_microvolt_per_K": {"300 K": 84, "600 K": 120, "900 K": 131}, "with_a_coefficient_of_at_least_100_microvolt_per_K": {"highest_power_factor_over_relaxation_time_1e10_W_per_m_K2_s": {"300 K": 3.8}, "doping_at_that_power_factor_per_cm3": {"300 K": 5e+19}, "seebeck_coefficient_at_that_power_factor_microvolt_per_K": {"300 K": 101}}, "gap_of_these_bands_eV": 0.94}, "structure": {"cell": {"a": 4.162, "c": 6.768}, "sites": [["Li", "2a", 0, 0, 0], ["Be", "2b", "1/3", "2/3", 0.1484], ["Sb", "2b", "1/3", "2/3", 0.7649]], "relaxed_in": "r²SCAN", "starting_structure": "a measured one from the Crystallography Open Database"}, "ground_state": {"method": "r²SCAN", "program": "dft", "energy_above_hull_meV_per_atom": 15, "magnetic_order": "none"}, "notes_on_the_results": {"notes": ["The undoped crystal's own electrons and holes change the coefficient by 10 μV/K or more up to 10¹⁸ per cm³ at 900 K, and the second set's often at heavier doping and lower temperature too. Those values hang on the gap, and on giving electrons and holes the same relaxation time. r²SCAN usually makes a gap too narrow. HSE06 gives these bands a gap of 1.12 eV.", "The bands have a gap of 0.94 eV, against a gap of 1.12 eV without spin–orbit coupling.", "Within 0.3 eV of their top, the valence bands have maxima at Γ (one valley) and at Γ (one valley, 0.08 eV lower).", "The undoped values hang on the gap, and the coefficient above all on the assumption that electrons and holes have the same relaxation time. At 600 and 900 K the two sets disagree even in its sign, so the bands alone don't settle it. At 600 K they hold only for a perfect crystal, since a real one's defects can outnumber so few carriers. At 300 K the gap is too wide for the sums to give them.", "A null Seebeck coefficient at one doping is where the Fermi level would lie over 0.5 eV beyond the gap, which wasn't calculated.", "The highest power factor is sought among the dopings of 10¹⁷ to 10²¹ per cm³ that give the coefficient the carriers' own sign, and leave the Fermi level within 0.5 eV of the gap. At 300 K its coefficient is under 100 μV/K in size, so the carriers' own conduction of heat would leave a poor thermoelectric.", "The remaining notes are on the crystal's structure and ground state.", "The crystal lies 15 meV per atom above another structure of this formula, one from the Materials Project in space group F-43m.", "Without spin–orbit coupling, a narrow gap in r²SCAN of a compound of Sb, Te, Hg or Tl can be too wide as well as too narrow."]}, "run_times": {"this_property": ["r²SCAN+SOC single point with band energies, 2 runs (6 atoms, 144 k-points): 11 s (bands at 3 k-points) and 22 s (bands at 48 k-points) on 4 vCPUs (Intel Xeon).", "r²SCAN+SOC single point with band energies, 2 runs (6 atoms, 144 k-points): 8 s (bands at 144 k-points) and 22 s (bands at 112 k-points) on 16 vCPUs.", "BoltzTraP2, band interpolation and Boltzmann transport (6 atoms, 14 bands, 267 irreducible k-points): 37 s on 4 vCPUs (AMD EPYC).", "BoltzTraP2, band interpolation and search for valleys (6 atoms, 14 bands, 267 irreducible k-points): 30 s on 4 vCPUs (AMD EPYC).", "Together these used 15 vCPU-minutes."]}}